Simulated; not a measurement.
{"formula": "Ca2Zn3Bi4", "space_group": "Cmce", "property": "optical response and colour of a metal", "method": {"name": "r²SCAN+rVV10", "program": "dft", "known_error": "In our tests on 21 metals, its reflectance near 633 nm missed the measured one by 4 percentage points in the median, but by 19 to 28 in copper, TiN and AuAl₂, and in an earlier test by 38 in VN."}, "notes": ["The spectrum is that of independent particles, without local fields or spin–orbit coupling. The free electrons' damping isn't calculated, but taken as 0.1 eV. The transitions between bands are smeared by 0.1 eV, and their lifetimes, which would smooth peaks and dips, are left out.", "A reflectance is a flat surface's at normal incidence, and the colour is that of its mirror reflection in daylight. They and ε are means over polarisations. The film is free-standing and has that mean ε, and the sunlight is AM1.5G. The sphere is far smaller than the wavelength, and a value for a range is a mean over photon energy.", "The lowest plasmon is taken as the first energy at which ε₁ rises through zero with an ε₂ under 2, or under 5 if that zero is sharp. The strongest peak of energy loss can lie far higher. Over 8 eV ε₁ often grazes zero, so the plasmon can be many eV wide, and another zero could have counted. Its energy hasn't been tested against measurement."], "structure": {"cell": {"a": 6.725, "b": 15.948, "c": 8.695}, "sites": [["Ca", "8f", 0, 0.12, 0.4244], ["Zn", "4a", 0, 0, 0], ["Zn", "8e", 0.25, 0.2785, 0.25], ["Bi", "8e", 0.25, 0.4511, 0.25], ["Bi", "8f", 0, 0.1871, 0.0608]], "relaxed_in": "r²SCAN+rVV10", "starting_structure": "a guess, made by putting other elements into a known structure and scaling its cell"}, "values": {"unscreened_plasma_energy_of_free_electrons_eV": 3.14, "least_unscreened_plasma_energy_over_polarisations_eV": 1.64, "polarisation_of_plasmon_and_onset": "along a", "lowest_plasmon_eV": 12.68, "interband_onset_eV": null, "reflectance_percent": {"450 nm": 60, "550 nm": 61, "633 nm": 59, "650 nm": 59}, "permittivity_at_633_nm": {"ε1": 9.1, "ε2": 34}, "interband_ε2": {"0.5 eV": 37, "0.75 eV": 28, "1 eV": 18, "1.25 eV": 16, "1.5 eV": 21, "2 eV": 33, "3 eV": 19, "5 eV": 6.3}, "colour_CIELAB": {"L*": 82, "a*": -2, "b*": 1, "C*": 2}, "sunlight_absorbed_by_an_opaque_piece_percent": 43, "daylight_through_a_10_nm_film_percent": 14, "width_of_hyperbolic_range_eV": 0.0, "absorption_of_a_small_sphere_in_water_um2_per_um3": {"400 to 700 nm": 10, "700 to 1350 nm": 3.3}, "mean_interband_ε2_from_800_to_2500_nm": 22}, "ground_state": {"method": "r²SCAN+rVV10", "program": "dft", "energy_above_hull_meV_per_atom": 90, "magnetic_order": "none"}, "notes_on_the_results": {"notes": ["The free electrons' plasma energy is 3.14 eV (4.6 along a, 1.6 along b and 2.4 along c). The plasmon is given for light polarised along a, where the crystal conducts best. That polarisation's ε₁ first rises through zero at 1.30 eV, but with an ε₂ of 19 that is too damped to count as a plasmon. The lowest zero that is sharp, or has little loss, is the plasmon at 12.68 eV.", "Up to 8 eV, the mean ε₂ of the transitions between bands has a local peak of 34 at 1.9 eV. For light polarised along a, the ε₂ of the transitions between bands is already over 1 at 0.3 eV, the lowest energy that is looked at, so no onset is given. A clear window, in which it stays under 1 just above the plasmon, is looked for only where the plasmon lies under 5 eV.", "At 633 nm, by axis, ε is 2.7 + 28i along a, 20 + 28i along b and 4.4 + 46i along c. Depending on the polarisation, it reflects 58% along a, 54% along b and 65% along c, a contrast of 11 points.", "The absorption of a small sphere of it in water has no strong, clear peak between 0.5 and 5 eV, but rises to 79 μm² per μm³ by 5 eV. The sphere's plasmon needs ε₁ near −3.5 and a small ε₂.", "From 0.3 eV, the lowest energy that is looked at, to 1.30 eV, ε₁ is negative for one polarisation and positive for another, and that is the widest of several such stretches. But to count as hyperbolic it has to be larger in size than ε₂ in both, and no such range is 0.05 eV wide. Within that stretch it comes nearest at 0.48 eV, where ε is −48 + 70i along a, 14 + 20i along b and 6.0 + 49i along c."]}, "run_times": {"this_property": ["r²SCAN+rVV10 single point with independent-particle optics (18 atoms, 160 k-points, 80-point k-mesh for the optics, 266 bands, k·p interpolation between the k-points): 73 s on 16 vCPUs (AMD EPYC)."]}}